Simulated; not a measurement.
{"formula": "Ta2MnNi9", "space_group": "P4/mmm", "property": "magnetocrystalline anisotropy and orbital moments", "method": {"name": "r²SCAN with spin–orbit coupling, in the projected form, by second variation, summed by tetrahedra", "program": "dft", "known_error": "On 20 ferromagnetic metals in our tests, given their measured structures and orders, it had the measured easy direction for 16 and the anisotropy constant within a factor of two for 10, but another order can reverse its sign. r²SCAN has no unique form for spins that can tilt. On 60 random magnets with small cells, in the DFT code but with smearing, older PAW data and coarser k-meshes, the spin–orbit part in its multicollinear form, which we trust less, differed from the projected form's by a median of 21%, and had the other sign for 6. In the projected form, second variation came within 10% of self-consistent runs for 56 of the 58 of those that had both."}, "notes": ["These values belong to the calculated collinear order, which may well not be the real one, and another order would have others.", "The anisotropy is for 0 K, and includes the dipolar energy. We haven't tested the orbital moments against measurements.", "An element's sites are numbered as they come in the structure.", "The remaining notes are on the crystal's structure and ground state.", "r²SCAN can give a metal moments that are too large, or that the real one lacks, and can choose the wrong order."], "caution": "The crystal's structure or ground state is in some doubt; see the notes after the results.", "structure": {"cell": {"a": 3.62, "c": 10.792}, "sites": [["Ta", "2g", 0, 0, 0.3259], ["Mn", "1a", 0, 0, 0], ["Ni", "1c", 0.5, 0.5, 0], ["Ni", "2e", 0, 0.5, 0.5], ["Ni", "2h", 0.5, 0.5, 0.3353], ["Ni", "4i", 0, 0.5, 0.166]], "relaxed_in": "r²SCAN", "starting_structure": "a calculated one from the Alexandria database"}, "values": {"anisotropy_constant_MJ_per_m3": -0.45, "anisotropy_energy_meV_per_magnetic_atom": -0.39, "easy_plane_at_right_angles_to": "c", "direction_is_clear_of_the_k_point_error": true, "orbital_moments_μB": {"spins along c": {"Mn": 0.017, "Ni1": 0.022, "Ni3": -0.002, "Ni4": 0.007}, "spins along a": {"Mn": 0.016, "Ni1": 0.018, "Ni3": 0.001, "Ni4": 0.008}}}, "ground_state": {"method": "r²SCAN", "program": "dft", "energy_above_hull_meV_per_atom": 26, "magnetic_order": "antiferromagnetic", "kind_of_order_is_decided_in_this_method": false}, "notes_on_the_results": {"notes": ["In the calculated order, spins are parallel out to 10.24 Å, and opposed in all of the Mn–Mn pairs at 10.79 Å and in none at 10.86 Å. The real crystal's pattern can be another.", "Spin–orbit coupling is added to the collinear state by second variation. In r²SCAN the spin moments within atomic spheres are Mn ±3.87, Ni1 ±0.43, Ni4 ±0.19 μB. The magnetic atoms are taken to be those of Mn.", "The spins lie in the plane at right angles to c. Along c they cost 0.393 meV per magnetic atom more, so K = −0.45 MJ/m³, to within about 0.06 from the k-points and how they are summed.", "In meV per magnetic atom, the energy along a less that along c is made of −0.103 from spin–orbit coupling in second variation with smearing, −0.112 from removing the smearing and −0.177 from the dipolar fields between the atoms (without a sample's shape). Half the change in each element's spin–orbit energy is Ta −0.042, Mn +0.012, Ni −0.025. That splits what two elements cause together equally between them, and would add up to the first part if second order were exact. Here the shares add up to −0.055, which is far from it, so they are at best a rough guide to which element causes the anisotropy.", "Orbital moments are means over a site's atoms, projected on orthogonalised (Löwdin) atomic orbitals, in second variation, and positive where parallel to the atom's spin.", "The dipolar part is summed over the spin density of the run without spin–orbit coupling. It leaves out each atom's field on itself, taking an atom to be all the points that lie nearest to it.", "In its projected form, r²SCAN sees the spin density only along the direction that is being tested, so a tilt of the spins away from that direction has no exchange field.", "The finest k-mesh has 4,374 points. The directions' energies are summed on it by tetrahedra, which have no smearing but converge more slowly with the k-mesh. The density, the spin and orbital moments and the elements' shares have a Gaussian smearing of 0.1 eV. The PAW data and the cutoff, of 528 eV, are the defaults of the DFT code.", "The remaining notes are on the crystal's structure and ground state.", "The magnetic order is undecided, since the lowest states are too close to rank with confidence."]}, "run_times": {"this_property": ["r²SCAN single point (24 atoms, 162 k-points, spin-polarised): 58 s on 8 vCPUs (Intel Xeon).", "NumPy and SciPy, dipolar sum over the spin density: 10 s on 8 vCPUs (Intel Xeon).", "r²SCAN single point with force-theorem magnetic anisotropy, continued from the converged state, 3 runs (24 atoms, 162 k-points, spin-polarised): from 3.0 min to 25 min (4,374-point k-mesh for the non-self-consistent bands) on 8 vCPUs (Intel Xeon), summing to 40 min.", "Together these used 5.4 vCPU-hours."]}}